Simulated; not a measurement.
{"formula": "CeSn3", "space_group": "Pm-3m", "property": "relaxed structure and ground state", "method": {"name": "optB86b-vdW", "program": "VASP 6.6.1", "in_general": "The crystal is relaxed with density functional theory in VASP, a plane-wave PAW code, using optB86b-vdW, a nonlocal van der Waals functional, with spin. DFT starts from a learned potential's guess (PET-MAD or PET-OMat) where that lies near the starting structure, and from the starting structure too where the guess goes far. A few collinear magnetic orders are tried wherever a moment survives, and the relaxation keeps the starting symmetry unless such an order lowers it. All this is at 0 K, for perfectly ordered crystals, without zero-point energy, spin–orbit coupling or a Hubbard U. VASP gives the energies, forces and stresses, and our own optimiser moves the atoms and the cell, with the stress corrected for the finite cutoff.", "caveats": ["A partly filled f shell can have several states, which VASP didn't search, so this one may not be the lowest. We haven't tested this functional against measurements on such crystals."]}, "notes": ["Ce's 4f electrons are in the valence. Functionals often place such levels poorly, and we haven't tested optB86b-vdW on them.", "A partly filled f shell can have several states, which VASP didn't search, so this one may not be the lowest. We haven't tested this functional against measurements on such crystals."], "caution": "Some of these results are doubtful; see the notes after them.", "structure": {"cell": {"a": 4.69}, "sites": [["Ce", "1a", 0, 0, 0], ["Sn", "3c", 0, 0.5, 0.5]], "relaxed_in": "optB86b-vdW", "starting_structure": "a measured one from the Crystallography Open Database", "before_relaxation": {"space_group": "Pm-3m", "cell": {"a": 4.711}, "sites": [["Ce", "1a", 0, 0, 0], ["Sn", "3c", 0, 0.5, 0.5]]}}, "values": {"volume_Å3_per_atom": 25.79, "density_g_per_cm3": 7.99, "formation_energy_eV_per_atom": -0.57, "band_gap_eV": 0.0, "magnetic_order": "antiferromagnetic", "net_spin_moment_μB_per_formula_unit": 0.0, "largest_atomic_spin_moment_μB": 0.7}, "measured": ["Measured at an unlisted temperature: a = 4.711 Å (Wyckoff, The Structure of Crystals, supplement to the second edition, 1935; COD 5910151). Cells that old were often given in kX units, and so may be 0.2% too short. The relaxed volume is 1.3% smaller."], "notes_on_the_results": {"notes": ["Relaxed CeSn₃: space group Pm-3m, 4 atoms in the primitive cell, 25.79 Å³ per atom, 7.99 g/cm³", "Neighbours: Ce has 12 Sn at 3.32 Å [cuboctahedron]. Sn has 4 Ce at 3.32 Å and 8 Sn at 3.32 Å [cuboctahedron].", "Formation energy: −0.570 eV per atom, from fcc Ce (space group Fm-3m) and white Sn (space group I4_1/amd; optB86b-vdW puts this form 23 meV per atom lower than grey Sn).", "Magnetism: undecided, since the lowest states are too close to rank with confidence. One has a net moment of 0.7 μB per formula unit, and the results here are for another, which is antiferromagnetic, with no net moment. Spins are opposed in all of the Ce–Ce pairs at 4.69 Å and in none at 6.63 Å. The spins form alternating (111) layers, 2.7 Å apart. The moments within atomic spheres, whose radii are about 0.4 of each atom's shortest bond and so grow with it, are Ce ±0.70 μB.", "This is the lowest state found from six collinear starts. On the structure relaxed from parallel spins, rougher runs with fewer k-points give the states these energies in meV per Ce, by the share of Ce–Ce pairs that are opposed: parallel, 0; this order (all at 4.69 Å), +8.8; 2/3 at 4.69 Å, +18.0; 1/6 at 4.69 Å (0.5 μB on Ce), +21. With the full k-points, and relaxed only where that promised a gain, this state lies 4.6 meV per Ce below parallel spins. Relaxing this order promised next to no gain, so its structure is the one to which the parallel start relaxed. The list leaves out further states, from +26 up.", "Band gap (optB86b-vdW): none, so it is a metal. The density of states at the Fermi level, averaged over about 0.1 eV, is 1.35 per eV per atom."]}, "run_times": {"this_calculation": ["VASP, optB86b-vdW single point, 7 runs: from 24 s (4 atoms, 256 k-points, light settings) to 2.9 min (8 atoms, 8×8×8 k-mesh, spin-polarised) on 16 vCPUs, summing to 9.3 min.", "VASP, optB86b-vdW single point (16 atoms, 64 k-points, spin-polarised, light settings): 3.6 min on 32 vCPUs (Intel Xeon).", "The learned potential PET-OMat, finite-difference Hessian to precondition DFT's relaxation, 2 runs (4 atoms): 7 to 8 s each on 4 vCPUs (AMD EPYC).", "VASP, optB86b-vdW relaxation, 2 runs (4 atoms, spin-polarised, 3 steps): 1.8 min (256 k-points) and 4.3 min (1,024 k-points) on 16 vCPUs.", "VASP, optB86b-vdW single point with band energies (8 atoms, 8×8×8 k-mesh, bands at 29 k-points, spin-polarised): 4.5 min on 16 vCPUs (Intel Xeon).", "Together these used 7.3 vCPU-hours."]}}